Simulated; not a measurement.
{"step": "Rh(acac)(CO)2* → Rh(CH3C(O)CHC(CH2)O)(CO)2* + H*", "covered_by": "O*, 14 in the cell, or 7.9 a nm²", "abbreviations": {"acac": "acetylacetonate, C5H7O2"}, "face": "Rh(211)", "about": "Part of a network of reactions for the thermal atomic layer deposition of Rh on itself. The slab was cut from the crystal at rev-vdW-DF2's lattice (a = 3.811 Å), and is 8.4 Å thick, with its lowest 50% of atoms held. It has (111) terraces three atoms wide, between (100) steps. In rev-vdW-DF2's tests of this slab with Cl, CO and an adatom, a finer k-mesh than the energies' moved an energy of adsorption by up to 0.02 eV (1.3%), a wider cell (where the site was the same) by 0.006 eV (0.4%), and more held layers by 0.03 eV (1.7%), where the percentages are of those energies' mean size. The clean slab has no moment in rev-vdW-DF2, but r²SCAN+rVV10 has a magnetic state that is 2 meV an atom lower, which isn't used.", "method": "Plane-wave PAW DFT in our DFT code. rev-vdW-DF2 made the structures and vibrations, from starts that learned potentials proposed, and r²SCAN+rVV10, optB88-vdW and RPBE are single points on those structures. optB88-vdW is close kin to rev-vdW-DF2, so their agreement shows little. RPBE has no dispersion, so it binds large fragments too weakly, to the slab and to each other. A star marks what is adsorbed. Energies are electronic, with no zero-point energy unless they say so. PET-MAD ran with D3 dispersion. The slab is Rh120, with its lowest 60 atoms held, in a cell of 1.78 nm² by 27.5 Å, with a dipole correction. Its k-mesh is 2×2 shifted for structures and 2×2 shifted for energies, which are extrapolated from a Gaussian smearing of 0.2 eV. Each energy had a search for lower electronic states. rev-vdW-DF2's also tested for a magnet, and the other methods have spin only where it found one. In a bond or a structure the slab's atoms are marked (s) and the layer's (l), and z is from the slab's highest atom under the layer alone. Atoms count as bonded within 1.22 times the sum of their covalent radii plus 0.1 Å, and hollows of different stacking aren't told apart. Wavenumbers are with the slab held still, so by the reduced mass the stretch of a bond to one of its atoms is too low, by up to about half where that atom is much the lighter. The layer is held still too, so the stretch of a heavy atom's bond to one of its light atoms can be several times too low. The layer's copies are spectators, and whatever the equation names is added to them. Every structure has that same count, which stay whole on the slab but are arranged anew, and its energy is taken against the layer alone, as its own search arranged it, which needn't be the lowest way. What is added can squeeze the spectators into the rest of a small cell, which can cost more than on a wide face at this coverage. Only a metal atom that is added, bare or in a complex, may bond to spectators, and not if one of its ligands is their like. Any other bond to one counts as another species, and so as another step. Whether such a layer would form, or last at a process's temperature, isn't tested here. Each reactant and product is at its lowest found, in a cell of its own with the whole layer. But Rh(acac)(CO)2* was sought by landing the free molecule, so a lower form may lie behind a barrier. A path may pass through such a form, and the values still count from the given one.", "the_layer_alone_in_rev-vdW-DF2": {"copies_by_their_bonds": {"O to 3 Rh": 13, "O to 2 Rh": 1}}, "search": "The learned potential PET-MAD began 18 scans and 40 guesses with the bonds half made, tried tops in 112 further arrangements of the spectators, and refined the lowest. DFT tried 2 of its lowest paths, and a lower one may exist. Moves between sites, of the spectators too, are taken to be faster than the step.", "known_errors": ["Against 15 barriers of small molecules on Ru, Rh, Ir and NiAl, derived from measurements (three are those of functionals that match molecular beams, one of them RPBE), the mean absolute error was 0.41 eV (46% of the mean size) in rev-vdW-DF2, 0.50 (55%) in r²SCAN+rVV10, 0.35 (39%) in optB88-vdW and 0.16 (18%) in RPBE. On average rev-vdW-DF2 put the 7 from the gas 0.56 eV (77%) too low, the 5 splittings on the surface 0.29 eV (31%) too low and the 3 recombinations 0.28 eV (22%) too high. In rev-vdW-DF2, 29 differences between them of over 0.2 eV (0.87 on average) were 58% off, and 86% had the right sign. So rev-vdW-DF2 missed our pass mark (0.2 eV and 25%, with differences under 50% off and 85% right in sign). RPBE met it. Trends between faces are barely tested. No measured case had a halogen, a precursor or a large ligand, or was on Mo or a silicide.", "In all 26 whole reactions that were checked against tabulated enthalpies (of metal halides, carbonyls and RuO₄), all four methods put the way from the gaseous precursor to the film too far uphill, by a mean 1.6 to 1.9 eV a molecule (47% to 57% of the mean size). Their spread doesn't show this error, and how it's shared among the steps is unknown.", "That check is of clean faces. Among spectators only two values were checked, water's binding among O on Ru and CO's barrier to burning among O on Rh (with 0.44 of a layer, against the measured 0.5), and the mean absolute error was 0.18 eV (20% of the mean size) in rev-vdW-DF2, 0.33 (37%) in r²SCAN+rVV10, 0.18 (21%) in optB88-vdW and 0.27 (30%) in RPBE. These are too few for a pass.", "A lower arrangement may exist. A fragment that is no step's reactant has seldom had such a start.", "Of 161 random states and tops on covered faces, a search twice as long from another seed found one lower by over 0.1 eV for 29 (18%), by 1.12 eV at most, and only a higher one for 25. It found one for 1 of the 2 that had none.", "In 14 random cases with no spin in the narrower cells, VASP's r²SCAN+rVV10 gave the saddles' heights over their two ends within 0.008 eV of this program's on average (1.0% of their mean size), and 0.04 eV at worst."], "outcome": "The top is a saddle that was converged on DFT's forces, with a negative curvature along its mode. DFT relaxations from its two sides gave the structures before and after it. Those could stop at 0.05 eV/Å, so either may be a shelf and no true minimum.", "top_above_the_reactants_eV": {"covered": {"rev-vdW-DF2": 0.97, "r²SCAN+rVV10": 0.91, "optB88-vdW": 1.23, "RPBE": 1.72, "range": "0.81 eV, 67% of their mean size (0.32 eV without RPBE)"}, "clean": {"rev-vdW-DF2": 0.53, "r²SCAN+rVV10": 0.47, "optB88-vdW": 0.67, "RPBE": 0.84}}, "top_above_the_free_molecule_eV": {"covered": {"rev-vdW-DF2": -0.59, "r²SCAN+rVV10": -1.12, "optB88-vdW": -0.63, "RPBE": 2.04, "range": "3.16 eV, 289% of their mean size (0.53 eV without RPBE)", "signs": "differ, but only by RPBE's"}, "clean": {"rev-vdW-DF2": -3.59, "r²SCAN+rVV10": -4.3, "optB88-vdW": -3.4, "RPBE": -0.84}}, "rise_of_the_top_from_the_clean_face_eV": {"rev-vdW-DF2": 3.01, "r²SCAN+rVV10": 3.18, "optB88-vdW": 2.77, "RPBE": 2.89, "range": "0.41 eV, 14% of their mean size (0.41 eV without RPBE)", "signs": "agree"}, "entrance": "PET-MAD pressed the molecule through the layer onto the slab and lifted it off in several ways, and DFT relaxed only the highest point of the lowest one or two, with the height of its centre held and springs that keep its bonds from stretching far, which can raise it. A point whose layer then moved by over 0.8 Å is passed over, so the easiest way in may be lower. It lay 2.2 Å from the slab, and at -1.21 eV against the free molecule in rev-vdW-DF2. So no clear barrier over the gas was seen, but the potential may hide one further in. The layer moved by up to 0.5 Å in that relaxation, so a point further in may lie higher.", "rates": {"about": "By transition-state theory, at kT/h over the highest in free energy of the top and the two sides, with no tunnelling, diffusion or count of equivalent paths. Where two fragments meet, a constant is per site, and is to be multiplied by both coverages. The adsorbate's atoms vibrate harmonically on a rigid slab, with imaginary modes and those under 50 cm⁻¹ raised to that, which understates the entropy of what is loosely bound. They leave out the layer's own vibrations and the entropy of its arrangements. The products apart have no energy here, so no rise to them is counted.", "°C": [200, 300, 400], "forward": {"rev-vdW-DF2_zero_point_change_to_the_top_eV": -0.18, "rev-vdW-DF2_prefactor_over_the_top_at_300_°C_per_s": "5.2e+11", "log10_rate_constant_per_s": {"rev-vdW-DF2": [3.3, 4.8, 5.9], "r²SCAN+rVV10": [3.9, 5.3, 6.3], "optB88-vdW": [0.5, 2.5, 3.9], "RPBE": [-4.7, -1.8, 0.2], "range": [8.6, 7.1, 6.1], "range_without_RPBE": [3.4, 2.8, 2.4]}}, "from_the_gas": {"about": "Of an ideal gas that is trapped at every collision, and then either leaves or takes this step, on 15 sites a nm². It assumes a free way to where the path begins, which may be a ready hole in the layer, so the real chance may be orders of magnitude lower.", "collisions_per_site_and_s_at_10_Pa": [5000.0, 4600.0, 4200.0], "log10_chance_per_collision_if_the_way_in_is_free": {"rev-vdW-DF2": [-0.2, -1.1, -1.9], "r²SCAN+rVV10": [0.0, 0.0, 0.0], "optB88-vdW": [-0.1, -0.8, -1.6], "RPBE": [-27.8, -24.2, -21.5], "range": [27.8, 24.2, 21.5], "range_without_RPBE": [0.2, 1.1, 1.9]}}}, "in_rev-vdW-DF2": {"apart": {"Rh(acac)(CO)2*": "Rh to 1 Rh; C to 1 Rh"}, "along_the_path": {"before": {"eV_against_the_top_on_the_structures_mesh": -0.82, "parting_C11–H13_Å": 1.1, "bonded": "Rh to 2 Rh; C to 1 Rh (×2)"}, "top": {"eV_against_the_top_on_the_structures_mesh": 0.0, "parting_C11–H13_Å": 1.55, "bonded": "Rh to 3 Rh; C to 1 Rh (×3); H to 2 Rh"}, "after": {"eV_against_the_top_on_the_structures_mesh": -0.34, "parting_C11–H13_Å": 2.23, "bonded": "Rh to 3 Rh; C to 1 Rh (×3); H to 2 Rh"}}, "at_the_top": {"bonds_to_the_slab_Å": {"Rh1–Rh(s)": [2.65, 2.68, 3.0], "C11–Rh(s)": [2.31], "H13–Rh(s)": [1.7, 2.01], "C16–Rh(s)": [2.06], "C18–Rh(s)": [2.02]}, "own_bonds_Å": {"C2–C6": 1.5, "Rh1–O7": 2.04, "C6–O7": 1.29, "C6–C8": 1.41, "C8–C10": 1.4, "C10–C11": 1.49, "Rh1–O15": 2.04, "C10–O15": 1.29, "Rh1–C16": 1.96, "C16–O17": 1.17, "Rh1–C18": 1.99, "C18–O19": 1.17}, "bader_charge_e": 0.01, "bader_charges_e": {"Rh1": 0.72, "C2": 0.03, "C6": 0.75, "O7": -1.06, "C8": -0.01, "C10": 0.74, "C11": -0.13, "O15": -1.06, "C16": 0.89, "O17": -1.06, "C18": 0.91, "O19": -1.06}, "work_function_eV": {"the_layer_alone": 5.82, "with_it": 5.47}, "wavenumbers_cm-1": "932i 45 60 65 87 92 107 120 130 144 171 181 200 208 253 255 276 338 355 391 398 411 440 450 490 501 531 583 598 674 728 786 819 939 948 1008 1015 1049 1106 1169 1242 1341 1365 1396 1413 1423 1481 1508 1568 1867 1893 2952 2991 3011 3058 3068 3114", "to_the_nearest_spectators_Å": ["H12–O(l) 2.57", "C16–O(l) 2.71", "H5–O(l) 3.00"], "structure_Å": "Rh1 0.00 0.00 1.80; C2 -3.45 1.93 3.57; H3 -4.47 1.61 3.81; H4 -2.96 2.31 4.48; H5 -3.49 2.75 2.85; C6 -2.63 0.82 2.98; O7 -1.42 1.14 2.73; C8 -3.22 -0.43 2.71; H9 -4.29 -0.54 2.91; C10 -2.55 -1.52 2.15; C11 -3.31 -2.74 1.75; H12 -2.67 -3.64 1.74; H13 -3.13 -2.51 0.23; H14 -4.21 -2.88 2.36; O15 -1.28 -1.59 1.92; C16 1.10 1.61 1.95; O17 1.52 2.39 2.72; C18 1.77 -0.91 1.92; O19 2.57 -1.16 2.73; Rh(s) -0.92 -0.54 -1.00; Rh(s) 1.44 -1.32 -0.03; Rh(s) 1.17 1.42 -0.10; Rh(s) -4.76 -2.87 -0.04; Rh(s) -2.83 -2.35 -1.75; O(l) -1.25 -4.78 -0.08; O(l) 2.17 3.25 0.07; O(l) -2.89 3.24 -0.05"}}, "notes": ["Rh(acac)(CO)2* is bound differently on the clean face (Rh to 5 Rh; C to 1 Rh (×4); O to 1 Rh), so the two faces' values are of unlike states.", "The two faces' tops are bound in unlike ways, so their difference includes a change of path.", "In RPBE the reactant lies above the free molecule at this structure, so barriers and rates from that state mean little there."], "doubts": ["Some of these results are doubtful; see the notes after them."], "notes_on_the_results": {"doubts": ["Rh(acac)(CO)2*, with the layer, moves an atom of the slab by about 0.8 Å, so it doesn't simply lie on the face as that was cut.", "In rev-vdW-DF2 1 of 4 starts of Rh(acac)(CO)2* on the clean face didn't stay as they were. The lowest of those became Rh(CO)2* + acac*, 0.12 eV above the given state, which may be short-lived."]}, "run_times": ["a search for a fragment's layers with the learned potential PET-MAD (160 atoms): 5,590 s on 16 vCPUs (Intel Xeon).", "anneals by molecular dynamics, and relaxations with a learned potential, and not DFT (134 atoms): 45 s on one shared H100.", "relaxations with a learned potential, and not DFT (134 atoms): 1 s on one shared H100.", "rev-vdW-DF2 relaxation of a slab in our DFT code, 5 runs (134 atoms): 206 to 1,100 s each on 16 vCPUs (AMD EPYC, Intel Xeon).", "rev-vdW-DF2 single point on a slab in our DFT code, with a search for lower electronic states, 4 runs (134 to 153 atoms): 84 to 934 s each on 16 vCPUs (AMD EPYC, Intel Xeon).", "a search for a fragment's poses with the learned potential PET-MAD (139 atoms): 3,002 s on 16 vCPUs (Intel Xeon).", "a search for a step's saddles with the learned potential PET-MAD, 2 runs (139 to 153 atoms): 1,036 to 2,205 s each on 16 vCPUs (AMD EPYC).", "a search for a fragment's poses among spectators with the learned potential PET-MAD (153 atoms): 3,006 s on 16 vCPUs (Intel Xeon).", "rev-vdW-DF2 search for a saddle and its ends in our DFT code, with the learned potential PET-MAD choosing the steps (153 atoms): 3,044 s on 16 vCPUs (AMD EPYC).", "r²SCAN+rVV10 single point on a slab in our DFT code, with a search for lower electronic states, 2 runs (134 to 153 atoms): 443 to 945 s each on 16 vCPUs (AMD EPYC, Intel Xeon).", "optB88-vdW single point on a slab in our DFT code, with a search for lower electronic states, 2 runs (134 to 153 atoms): 98 to 199 s each on 16 vCPUs (AMD EPYC).", "RPBE single point on a slab in our DFT code, with a search for lower electronic states, 2 runs (134 to 153 atoms): 69 to 135 s each on 16 vCPUs (AMD EPYC).", "rev-vdW-DF2 force constants of an adsorbate by finite differences in our DFT code, 4 runs (153 atoms): 1,400 to 5,721 s each on 16 vCPUs (AMD EPYC, Intel Xeon)."]}